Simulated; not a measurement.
{"film": "amorphous InGaZnO₄ (cooled at 270 K/ps)", "defect": "one F in place of an O", "method": "Plane-wave PAW DFT in our DFT code, at the one k-point (¼, ¼, ¼) and at the film's own fixed lattice. r²SCAN found the structures, with the middle of a smooth cutoff at 330 eV in the searches and then at 540 eV. HSE06, DD-PBE0 and HISS are single points at those structures, at 510 eV. DD-PBE0 has 1/ε∞ = 0.279 of exact exchange, by the film's calculated ε∞, and HISS is a double range-separated hybrid. An even number of electrons was relaxed without spin, and then tested for a lower magnetic state in r²SCAN, but not in the hybrids. \"HSE06, relaxed\" is no single point, but has each structure converged again in HSE06. At each charge DFT relaxed starting structures about the site. Where a first round of those gave a form of the wanted sort, with an even number of electrons, a learned potential proposed more. The lowest form of that sort was taken, which needn't be the lowest in the cell. Where hops were searched, it then settled, step by step, into any lower minimum that it reaches with its charge kept, either over less than 0.2 eV or, if that minimum is no hop away, by a way no higher than its lowest hop. The film wasn't annealed about it. At +1 it's the ion F⁻ at the chosen O's site, or within 2.5 Å of it. At −1, r²SCAN searched for a form that traps two further electrons on metals, of which one lies within 4.2 Å of that site or of the ion. Where there is none, or the level (+1/−1) lies over the conduction edge, it's a shallow donor as far as this search shows, and any such trap is at most metastable. Its starts had the ion at or beside its site, so that form and level are for an ion that has had no time to diffuse away. Parting into a neutral vacancy and a distant ion is often lower, and is estimated apart, where both were calculated. That adds the vacancy's formation energy to that of the added ion that is its cell's lowest in r²SCAN, with no interaction or barrier. Charge 0 wasn't searched, since all three traps of one electron that we tested gave it to the band in a larger cell. A formation energy has the Fermi level at the same method's conduction edge, counts F from ½F₂ and O from ½O₂ at rest, and has Kumagai and Oba's correction for a charge's images. A level (q/q′) is the Fermi level at which those charges' lowest forms tie. Unless they say otherwise, levels are counted from the same method's conduction edge in the perfect cell, with its atoms at rest, so a positive one is in the band. The valence edge is that cell's highest filled level, and a level under it means that the holes would rather be in the band. Two charges' forms may lie at different places, and what is calculated from both then includes the energy of that move. A site that has no such form, as one that traps nothing, has no value. Two sites that lead to one form count once. Each quantity is over the sites that have it in all the methods shown, if there are at least four, and a method that lacks over a fifth of its sites isn't shown. Any groups are by the metals about the defect's anion, or for a level or a filling about the O that was taken out.", "film's_making": "The film is modelled by 8 cubic, periodic and stoichiometric cells of 168 atoms, with no surface and no hydrogen of their own. A learned potential cooled each from a melt, at 270 K/ps from 1,900 to 700 K, at no pressure. r²SCAN relaxed the cells to zero pressure, though a cube keeps a shear stress of about 1 GPa, and aged them: it put a vacancy (neutral, and +2) or a proton at each O, or a hydride beside each metal atom, relaxed, undid that and relaxed again, and kept any form that was over 0.04 eV lower with no O–O or metal–metal bond. A wider search can still find lower ones. A sputtered or ALD film isn't made so, and its structure may differ.", "known_errors": {"levels": "At 30 sites of ten such defects in three compositions, r²SCAN's search was repeated with up to twice the starts and other random shakes. Of their 55 forms, 51 kept their energy within 0.05 eV. The other four differed by 0.3 to 0.5 eV (20 to 35% of r²SCAN's mean gap), two each way, so a search can miss a lower form. The two that fell were among the five traps beside F or Cl, so the level (+1/−1) may well be too high, there by 0.15 eV. In cells four times as large, relaxed again in r²SCAN at the lower cutoff and with no new search, 55 formation energies moved by 0.13 eV, and 39 levels by 0.12 (root mean squares; both about 9% of that gap). Those of charged added O, of two holes and of two trapped electrons moved by up to 0.5. At the same structures, 16 r²SCAN levels differed in VASP by 0.04 eV, and 47 formation energies by 0.08 (root mean squares; 3 and 6% of that gap). From each method's conduction edge, 27 two-electron levels of added O, and of N, F or Cl in an O's place, lay on average 0.60 eV higher in r²SCAN than in the RPA with G₀W₀'s edge, and 0.42 higher in HSE06 (20 and 14% of G₀W₀'s gap). DD-PBE0's and HISS's differed from the RPA's by 2 and 4% of it (root mean squares)."}, "lab_check": {"levels": "No energy or level of this defect in an amorphous film was compared with a measurement, so those and their trends with composition are unchecked. In crystals, the enthalpies of making ZnF₂ and GaF₃ from their metals' oxides and F₂, with O₂ given off, were compared with measured ones, at 298 K and with r²SCAN's harmonic modes. HSE06's were 2.5% off (0.05 eV for each F; a root mean square), within our bar of 0.2 eV, r²SCAN's and DD-PBE0's 3%, and HISS's 6%. In crystalline In₂O₃ and ZnO, r²SCAN's search found no form that traps further electrons. That agrees with measured films of In₂O₃ and (Mg,Zn)O, in which F is a shallow donor, though most of their F gives no carrier. HSE06's gap of amorphous InGaZnO₄ is 21% under measured ones, and DD-PBE0's and HISS's are 8 to 9% over."}, "density_g/cm³": 5.75, "sites": "16 in 8 cells, each an O that was chosen at random, apart from its cell's others", "of_which_are_in_a_lower_form_of_their_cell,_to_which_the_defect_led,_and_needn't_be_typical": 3, "of_which_had_their_hops_searched,_and_so_could_settle_lower": 16, "mean_gap_eV": {"r²SCAN": 1.33, "HSE06": 2.44, "DD-PBE0": 3.42, "HISS": 3.34, "HSE06, relaxed": 2.5}, "sites_with_a_form_from_r²SCAN's_search,_by_charge": {"+1": 16, "−1": 16}, "sites_with_both_even_charges,_by_the_stablest_at_the_conduction_edge": {"r²SCAN": {"+1": 16}, "HSE06": {"+1": 16}, "DD-PBE0": {"+1": 15, "−1": 1}, "HISS": {"+1": 15, "−1": 1}, "HSE06, relaxed": {"+1": 14}}, "the level (+1/−1) from the conduction edge, in eV": {"sites": 14, "mean": {"r²SCAN": 0.82, "HSE06": 0.63, "DD-PBE0": 0.24, "HISS": 0.37, "HSE06, relaxed": 0.59}, "standard_deviation": {"r²SCAN": 0.22, "HSE06": 0.24, "DD-PBE0": 0.24, "HISS": 0.26, "HSE06, relaxed": 0.24}, "least": {"r²SCAN": 0.33, "HSE06": 0.12, "DD-PBE0": -0.28, "HISS": -0.16, "HSE06, relaxed": 0.08}, "most": {"r²SCAN": 1.2, "HSE06": 1.08, "DD-PBE0": 0.7, "HISS": 0.89, "HSE06, relaxed": 1.04}, "HSE06's_mean_by_the_metals": {"In2Ga": "0.57 at 3 sites", "InGaZn2": "0.66 at 3 sites"}, "note": "At 11 of the 14 the trap is shallow in r²SCAN, and a larger cell may not hold it."}, "the formation energy at charge +1, in eV": {"sites": 15, "mean": {"r²SCAN": -1.11, "HSE06": -0.88, "DD-PBE0": -0.48, "HISS": -0.53, "HSE06, relaxed": -0.86}, "standard_deviation": {"r²SCAN": 0.35, "HSE06": 0.37, "DD-PBE0": 0.38, "HISS": 0.41, "HSE06, relaxed": 0.37}, "least": {"r²SCAN": -1.73, "HSE06": -1.54, "DD-PBE0": -1.15, "HISS": -1.26, "HSE06, relaxed": -1.49}, "most": {"r²SCAN": -0.43, "HSE06": -0.13, "DD-PBE0": 0.29, "HISS": 0.3, "HSE06, relaxed": -0.11}, "HSE06's_mean_by_the_metals": {"InGa": "-1.03 at 4 sites", "InGaZn": "-0.57 at 3 sites"}}, "the formation energy at charge −1, in eV": {"sites": 15, "mean": {"r²SCAN": 0.56, "HSE06": 0.4, "DD-PBE0": 0.02, "HISS": 0.25, "HSE06, relaxed": 0.36}, "standard_deviation": {"r²SCAN": 0.44, "HSE06": 0.48, "DD-PBE0": 0.5, "HISS": 0.56, "HSE06, relaxed": 0.49}, "least": {"r²SCAN": -0.06, "HSE06": -0.31, "DD-PBE0": -0.72, "HISS": -0.6, "HSE06, relaxed": -0.39}, "most": {"r²SCAN": 1.29, "HSE06": 1.2, "DD-PBE0": 0.83, "HISS": 1.19, "HSE06, relaxed": 1.16}, "HSE06's_mean_by_the_metals": {"In2Ga": "0.54 at 3 sites", "InGaZn": "0.98 at 3 sites"}, "note": "At 11 of the 15 the trap is shallow in r²SCAN, and a larger cell may not hold it."}, "the Fermi level at which the ion at charge +1 would take two electrons and part into a neutral vacancy and a distant ion, from the conduction edge, in eV": {"sites": 9, "mean": {"r²SCAN": 0.68, "HSE06": 0.51, "DD-PBE0": 0.12, "HISS": 0.26, "HSE06, relaxed": 0.47}, "standard_deviation": {"r²SCAN": 0.22, "HSE06": 0.22, "DD-PBE0": 0.22, "HISS": 0.24, "HSE06, relaxed": 0.21}, "least": {"r²SCAN": 0.36, "HSE06": 0.2, "DD-PBE0": -0.18, "HISS": -0.03, "HSE06, relaxed": 0.18}, "most": {"r²SCAN": 0.99, "HSE06": 0.8, "DD-PBE0": 0.4, "HISS": 0.58, "HSE06, relaxed": 0.76}, "note": "Those that have it needn't be typical."}, "the energy of filling the same site's vacancy from ½F₂, from charge 0 to +1, with electrons at the conduction edge, in eV": {"sites": 9, "mean": {"r²SCAN": -4.81, "HSE06": -4.39, "DD-PBE0": -4.06, "HISS": -4.52, "HSE06, relaxed": -4.35}, "standard_deviation": {"r²SCAN": 0.45, "HSE06": 0.46, "DD-PBE0": 0.47, "HISS": 0.53, "HSE06, relaxed": 0.46}, "least": {"r²SCAN": -5.38, "HSE06": -4.96, "DD-PBE0": -4.65, "HISS": -5.14, "HSE06, relaxed": -4.92}, "most": {"r²SCAN": -4.16, "HSE06": -3.79, "DD-PBE0": -3.46, "HISS": -3.85, "HSE06, relaxed": -3.75}, "note": "Those that have it needn't be typical."}, "the energy of filling the same site's vacancy from ½F₂, from charge +2 to +1, with electrons at the conduction edge, in eV": {"sites": 9, "mean": {"r²SCAN": -4.57, "HSE06": -4.58, "DD-PBE0": -5.05, "HISS": -5.27, "HSE06, relaxed": -4.6}, "standard_deviation": {"r²SCAN": 0.57, "HSE06": 0.63, "DD-PBE0": 0.65, "HISS": 0.73, "HSE06, relaxed": 0.64}, "least": {"r²SCAN": -5.49, "HSE06": -5.54, "DD-PBE0": -6.08, "HISS": -6.53, "HSE06, relaxed": -5.59}, "most": {"r²SCAN": -3.73, "HSE06": -3.65, "DD-PBE0": -4.08, "HISS": -4.23, "HSE06, relaxed": -3.65}, "note": "Those that have it needn't be typical."}}